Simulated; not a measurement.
{"material": "InSe on GaSe", "family": "stacked monolayers of unlike semiconductors", "design": {"first": "GaSe", "second": "InSe"}, "what": "The band offsets of one monolayer on another. The barrier for an electron is the second sheet's conduction edge less the first's, and for a hole the first's valence edge less the second's. Where a sheet's two faces are of different elements, the one named last faces the other sheet. A polar sheet's free structure may be given either way up. No sheet's stability was tested. Structures are Cartesian, in Å.", "method": "Each free sheet is relaxed in r²SCAN+rVV10 within its structure type, after a rough relaxation in PBEsol. Its band edges against the vacuum are HSE06's, with r²SCAN's shift by spin–orbit coupling. A slightly strained common cell, relaxed in r²SCAN+rVV10, adds the dipole that joining makes. It stands for a twisted or incommensurate stack, on which the spacing and binding depend. The sheets' mixing of states and screening of each other are left out, as are excitons, and an alloy is one ordered cell. All is in VASP, without spin polarisation.", "check_against_measurements": {"summary": "No barrier for electrons was scored against a measurement in this family. Five between dichalcogenides of Mo, W or Pt were missed by 0.07 eV on average (Baranowski 2017, Li 2021, Catanzaro 2023, Zhao 2024, Zhang 2025). The one that was found for another sheet, from MoS₂ into BN, is converted from two measurements for holes that disagree (Xing 2020, Huberich 2026), and the calculation is 1.3 eV under their mean. The barrier for holes failed its check, mostly through doubtful measurements that it missed by up to 2.8 eV, as from WSe₂ into SnS₂ (Zribi 2019). It was 0.4 to 0.5 eV too small into BN from three dichalcogenides (Ulstrup 2019, Sushko 2020, Magorrian 2022), and 0.4 too large from MoSe₂ into PbI₂ (Xiao 2020). From WS₂ into GaS it is 0.97 eV, against 0.58 for stoichiometric GaS and 0.92 for a sulphur-poor film (Lu 2021). The least change below is a guess from those misses. No binding energy was checked.", "properties": {"barrier for electrons": {"bar": "unchecked", "least_change_taken_as_resolved": "0.6 eV"}}, "failed": {"barrier for holes": "an error in a change of 1.12 eV, against a bar of 0.35 and 1.07 for predicting no change, mostly through three doubtful measurements among nine"}}, "caution": "Some of these results are doubtful; see the notes after them.", "first": {"name": "GaSe", "formula": "GaSe", "structure_type": "like GaSe, with pairs of bonded cations", "edges_against_the_facing_vacuum_eV": {"r2SCAN": {"valence": -6.069, "conduction": -3.491}, "HSE06": {"valence": -6.356, "conduction": -3.353}, "HSE06_with_spin_orbit_shift": {"valence": -6.333, "conduction": -3.35}}, "edges_in_this_cell's_zone": ["0.28 Å⁻¹ from Γ", "Γ"], "gap_eV": 2.983, "least_direct_gap_eV": 3.05, "vacuum_rise_from_far_to_facing_side_eV": 0.0, "before_relaxing": {"symbols": ["Se", "Ga", "Ga", "Se"], "cell": [[3.7268, 0.0, 0.0], [-1.8634, 3.227503, 0.0], [0.0, 0.0, 18.655148]], "positions": [[0.0, 2.151669, 7.0], [0.0, 0.0, 8.107574], [0.0, 0.0, 10.547574], [0.0, 2.151669, 11.655148]]}, "relaxed": {"symbols": ["Se", "Ga", "Ga", "Se"], "cell": [[3.751026, 0.0, 0.0], [-1.875513, 3.248484, 0.0], [0.0, 0.0, 18.760122]], "positions": [[-0.0, 2.165656, 7.0], [-0.0, 0.0, 8.164081], [-0.0, 0.0, 10.596041], [-0.0, 2.165656, 11.760122]]}}, "second": {"name": "InSe", "formula": "InSe", "structure_type": "like GaSe, with pairs of bonded cations", "edges_against_the_facing_vacuum_eV": {"r2SCAN": {"valence": -6.247, "conduction": -4.191}, "HSE06": {"valence": -6.51, "conduction": -4.098}, "HSE06_with_spin_orbit_shift": {"valence": -6.481, "conduction": -4.092}}, "edges_in_this_cell's_zone": ["0.26 Å⁻¹ from Γ", "Γ"], "gap_eV": 2.388, "least_direct_gap_eV": 2.426, "vacuum_rise_from_far_to_facing_side_eV": 0.0, "before_relaxing": {"symbols": ["Se", "In", "In", "Se"], "cell": [[4.0348, 0.0, 0.0], [-2.0174, 3.494239, 0.0], [0.0, 0.0, 19.238218]], "positions": [[0.0, 2.329493, 7.0], [0.0, 0.0, 8.199109], [0.0, 0.0, 11.039109], [0.0, 2.329493, 12.238218]]}, "relaxed": {"symbols": ["Se", "In", "In", "Se"], "cell": [[4.011502, 0.0, 0.0], [-2.005751, 3.474063, 0.0], [0.0, 0.0, 19.338105]], "positions": [[-0.0, 2.316042, 7.0], [-0.0, 0.0, 8.276036], [-0.0, 0.0, 11.062069], [-0.0, 2.316042, 12.338105]]}}, "alignment": "type II, with electrons in InSe and holes in GaSe, 2.28 eV apart", "barriers_from_first_into_second_eV": {"electron": -0.701, "hole": 0.106}, "stack": {"principal_strains": [[0.0138, 0.0138], [-0.0133, -0.0133]], "spacing_A": 3.525, "rigid_binding_meV_per_A2": 11.74, "rise_of_second_sheet_by_the_dipole_eV": 0.042, "before_relaxing": {"symbols": ["Se", "Ga", "Ga", "Se", "Se", "Ga", "Ga", "Se", "Se", "Ga", "Ga", "Se", "Se", "Ga", "Ga", "Se", "Se", "Ga", "Ga", "Se", "Se", "Ga", "Ga", "Se", "Se", "Ga", "Ga", "Se", "Se", "Ga", "Ga", "Se", "Se", "Ga", "Ga", "Se", "Se", "Ga", "Ga", "Se", "Se", "Ga", "Ga", "Se", "Se", "Ga", "Ga", "Se", "Se", "Ga", "Ga", "Se", "Se", "In", "In", "Se", "Se", "In", "In", "Se", "Se", "In", "In", "Se", "Se", "In", "In", "Se", "Se", "In", "In", "Se", "Se", "In", "In", "Se", "Se", "In", "In", "Se", "Se", "In", "In", "Se", "Se", "In", "In", "Se", "Se", "In", "In", "Se", "Se", "In", "In", "Se", "Se", "In", "In", "Se"], "cell": [[13.711644, 0.0, 0.0], [-6.855822, 11.874632, 0.0], [0.0, 0.0, 27.374227]], "positions": [[-1.582113, 9.43881, 7.0], [-3.164225, 10.961199, 8.164081], [-3.164225, 10.961199, 10.596041], [-1.582113, 9.43881, 11.760122], [2.109484, 8.525377, 7.0], [0.527371, 10.047766, 8.164081], [0.527371, 10.047766, 10.596041], [2.109484, 8.525377, 11.760122], [5.80108, 7.611944, 7.0], [4.218967, 9.134332, 8.164081], [4.218967, 9.134332, 10.596041], [5.80108, 7.611944, 11.760122], [9.492677, 6.69851, 7.0], [7.910564, 8.220899, 8.164081], [7.910564, 8.220899, 10.596041], [9.492677, 6.69851, 11.760122], [-0.527371, 5.785077, 7.0], [-2.109484, 7.307466, 8.164081], [-2.109484, 7.307466, 10.596041], [-0.527371, 5.785077, 11.760122], [3.164226, 4.871644, 7.0], [1.582113, 6.394033, 8.164081], [1.582113, 6.394033, 10.596041], [3.164226, 4.871644, 11.760122], [6.855822, 3.958211, 7.0], [5.273709, 5.480599, 8.164081], [5.273709, 5.480599, 10.596041], [6.855822, 3.958211, 11.760122], [10.547418, 3.044777, 7.0], [8.965306, 4.567166, 8.164081], [8.965306, 4.567166, 10.596041], [10.547418, 3.044777, 11.760122], [0.527371, 2.131344, 7.0], [-1.054742, 3.653733, 8.164081], [-1.054742, 3.653733, 10.596041], [0.527371, 2.131344, 11.760122], [4.218967, 1.217911, 7.0], [2.636855, 2.7403, 8.164081], [2.636855, 2.7403, 10.596041], [4.218967, 1.217911, 11.760122], [7.910564, 0.304478, 7.0], [6.328451, 1.826866, 8.164081], [6.328451, 1.826866, 10.596041], [7.910564, 0.304478, 11.760122], [4.746338, 11.265677, 7.0], [10.020047, 0.913433, 8.164081], [10.020047, 0.913433, 10.596041], [4.746338, 11.265677, 11.760122], [-5.273709, 10.352243, 7.0], [0.0, 0.0, 8.164081], [0.0, 0.0, 10.596041], [-5.273709, 10.352243, 11.760122], [9.451096, 0.17, 20.374227], [10.593733, 2.149105, 19.098191], [10.593733, 2.149105, 16.312158], [9.451096, 0.17, 15.036122], [6.023185, 6.107316, 20.374227], [7.165822, 8.086421, 19.098191], [7.165822, 8.086421, 16.312158], [6.023185, 6.107316, 15.036122], [6.023185, 2.149105, 20.374227], [7.165822, 4.128211, 19.098191], [7.165822, 4.128211, 16.312158], [6.023185, 2.149105, 15.036122], [-0.832637, 10.065527, 20.374227], [7.165822, 0.17, 19.098191], [7.165822, 0.17, 16.312158], [-0.832637, 10.065527, 15.036122], [2.595274, 8.086421, 20.374227], [3.737911, 10.065527, 19.098191], [3.737911, 10.065527, 16.312158], [2.595274, 8.086421, 15.036122], [2.595274, 4.128211, 20.374227], [3.737911, 6.107316, 19.098191], [3.737911, 6.107316, 16.312158], [2.595274, 4.128211, 15.036122], [2.595274, 0.17, 20.374227], [3.737911, 2.149105, 19.098191], [3.737911, 2.149105, 16.312158], [2.595274, 0.17, 15.036122], [-0.832637, 6.107316, 20.374227], [0.31, 8.086421, 19.098191], [0.31, 8.086421, 16.312158], [-0.832637, 6.107316, 15.036122], [-0.832637, 2.149105, 20.374227], [0.31, 4.128211, 19.098191], [0.31, 4.128211, 16.312158], [-0.832637, 2.149105, 15.036122], [6.023185, 10.065527, 20.374227], [0.31, 0.17, 19.098191], [0.31, 0.17, 16.312158], [6.023185, 10.065527, 15.036122], [-4.260548, 8.086421, 20.374227], [-3.117911, 10.065527, 19.098191], [-3.117911, 10.065527, 16.312158], [-4.260548, 8.086421, 15.036122], [9.451096, 4.128211, 20.374227], [-3.117911, 6.107316, 19.098191], [-3.117911, 6.107316, 16.312158], [9.451096, 4.128211, 15.036122]]}, "relaxed": {"symbols": ["Se", "Ga", "Ga", "Se", "Se", "Ga", "Ga", "Se", "Se", "Ga", "Ga", "Se", "Se", "Ga", "Ga", "Se", "Se", "Ga", "Ga", "Se", "Se", "Ga", "Ga", "Se", "Se", "Ga", "Ga", "Se", "Se", "Ga", "Ga", "Se", "Se", "Ga", "Ga", "Se", "Se", "Ga", "Ga", "Se", "Se", "Ga", "Ga", "Se", "Se", "Ga", "Ga", "Se", "Se", "Ga", "Ga", "Se", "Se", "In", "In", "Se", "Se", "In", "In", "Se", "Se", "In", "In", "Se", "Se", "In", "In", "Se", "Se", "In", "In", "Se", "Se", "In", "In", "Se", "Se", "In", "In", "Se", "Se", "In", "In", "Se", "Se", "In", "In", "Se", "Se", "In", "In", "Se", "Se", "In", "In", "Se", "Se", "In", "In", "Se"], "cell": [[13.711644, 0.0, 0.0], [-6.855822, 11.874632, 0.0], [0.0, 0.0, 27.635983]], "positions": [[-1.585286, 9.440689, 7.005657], [-3.171119, 10.96411, 8.145435], [-3.175497, 10.96608, 10.580442], [-1.590663, 9.432431, 11.701616], [2.112779, 8.528238, 7.005646], [0.529381, 10.054267, 8.138594], [0.525635, 10.06241, 10.570105], [2.103492, 8.531865, 11.691238], [5.802149, 7.613293, 7.003975], [4.224776, 9.140479, 8.144599], [4.228035, 9.1434, 10.577535], [5.799578, 7.617659, 11.720899], [9.487222, 6.697609, 7.002697], [7.90946, 8.225006, 8.145511], [7.908373, 8.226376, 10.58191], [9.488892, 6.687827, 11.71808], [-0.527492, 5.781115, 7.005257], [-2.115372, 7.306812, 8.13811], [-2.123653, 7.304342, 10.569042], [-0.521903, 5.778286, 11.686329], [3.168882, 4.867792, 7.002353], [1.585593, 6.389378, 8.136301], [1.591828, 6.387117, 10.563997], [3.17542, 4.877769, 11.704816], [6.856923, 3.95797, 7.0], [5.278285, 5.48047, 8.141701], [5.284252, 5.482711, 10.575312], [6.858001, 3.959902, 11.730493], [10.547864, 3.043771, 7.003303], [8.964376, 4.564386, 8.142729], [8.96298, 4.561384, 10.577719], [10.551912, 3.040313, 11.720692], [0.528739, 2.127851, 7.002205], [-1.052667, 3.645171, 8.143576], [-1.052294, 3.639234, 10.574591], [0.538409, 2.130322, 11.721934], [4.219715, 1.217808, 7.00372], [2.636202, 2.737351, 8.144102], [2.638768, 2.735544, 10.577656], [4.221118, 1.219694, 11.724894], [7.913003, 0.309861, 7.002182], [6.328679, 1.829847, 8.143409], [6.326804, 1.832688, 10.579005], [7.904592, 0.31048, 11.720927], [4.749513, 11.267658, 7.001981], [10.024144, 0.912874, 8.145471], [10.024527, 0.912749, 10.580892], [4.744934, 11.271076, 11.729375], [-5.275542, 10.353817, 7.002669], [0.000259, -0.000117, 8.148274], [0.000916, -0.001463, 10.585386], [-5.276154, 10.350519, 11.732556], [9.450841, 0.169785, 20.635422], [10.591835, 2.150222, 19.328852], [10.590512, 2.149756, 16.544869], [9.454346, 0.168786, 15.234939], [6.023465, 6.107272, 20.635157], [7.166104, 8.085982, 19.32877], [7.163956, 8.0853, 16.542425], [6.022442, 6.099665, 15.235412], [6.022395, 2.149108, 20.635983], [7.165181, 4.127805, 19.32881], [7.164244, 4.125201, 16.544905], [6.023404, 2.147393, 15.230912], [-0.833183, 10.06693, 20.634374], [7.167293, 0.172297, 19.3294], [7.169887, 0.175272, 16.547379], [-0.824661, 10.071303, 15.248556], [2.595916, 8.086191, 20.634135], [3.738882, 10.066272, 19.329947], [3.742909, 10.06891, 16.547101], [2.600297, 8.078713, 15.257342], [2.593932, 4.127151, 20.634106], [3.739507, 6.105925, 19.331042], [3.742129, 6.100986, 16.551321], [2.587383, 4.120649, 15.249688], [2.593622, 0.170134, 20.633699], [3.739507, 2.148807, 19.329404], [3.740194, 2.142892, 16.545661], [2.593624, 0.170944, 15.230018], [-0.834446, 6.107596, 20.63378], [0.311014, 8.0874, 19.332453], [0.311319, 8.090207, 16.555713], [-0.838236, 6.112604, 15.26271], [-0.834684, 2.147845, 20.63412], [0.308604, 4.127693, 19.331243], [0.306049, 4.12278, 16.551883], [-0.841937, 2.149484, 15.237688], [6.023133, 10.065323, 20.633852], [0.30949, 0.17064, 19.328214], [0.309503, 0.167751, 16.540748], [6.024331, 10.061142, 15.229665], [-4.261746, 8.087825, 20.634176], [-3.116936, 10.066995, 19.329146], [-3.119608, 10.067899, 16.544811], [-4.260342, 8.092816, 15.236813], [9.449453, 4.127989, 20.635589], [-3.120177, 6.107787, 19.330423], [-3.127442, 6.108455, 16.549617], [9.445743, 4.13213, 15.235431]]}}, "notes_on_the_results": {"warnings": ["One barrier is too near zero for this method to settle the type of alignment."]}, "run_times": ["r²SCAN+rVV10 relaxation of a free sheet in VASP, on 9×9 k-points (4 atoms): 320 s on 16 vCPUs (AMD EPYC).", "r²SCAN and HSE06 bands of a free sheet in VASP, on 12×12 k-points, 2 runs (4 atoms): 232 to 353 s each on 16 vCPUs (AMD EPYC).", "r²SCAN bands of a free sheet with spin–orbit coupling in VASP, on 24×24 k-points, 2 runs (4 atoms): 278 to 667 s each on 16 vCPUs (AMD EPYC).", "r²SCAN+rVV10 relaxation of a free sheet in VASP, on 8×8 k-points (4 atoms): 367 s on 16 vCPUs (AMD EPYC).", "r²SCAN+rVV10 search for the stack's spacing in VASP, on 2×2 k-points (100 atoms): 3,653 s on 60 vCPUs (Intel Xeon).", "r²SCAN+rVV10 relaxation of the stack in VASP, on 2×2 k-points (100 atoms): 2,617 s on 60 vCPUs (AMD EPYC).", "r²SCAN+rVV10 energy and dipole of the stack in VASP, on 2×2 k-points (100 atoms): 1,460 s on 60 vCPUs (AMD EPYC).", "r²SCAN+rVV10 energy and dipole of the stack's lower sheet in VASP, on 2×2 k-points (52 atoms): 743 s on 60 vCPUs (Intel Xeon).", "r²SCAN+rVV10 energy and dipole of the stack's upper sheet in VASP, on 2×2 k-points (48 atoms): 881 s on 60 vCPUs (AMD EPYC)."]}